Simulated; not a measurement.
{"formula": "YPd3O6", "space_group": "Cmmm", "property": "magnetic moments under pressure", "method": {"name": "r²SCAN, from cells of slightly less and more volume with the shape and atoms relaxed, at 0 K", "program": "dft", "known_error": "In our tests of r²SCAN on three strongly magnetic metals, the net moment's fall with pressure was within 12% of the measured one in two of them, but three times too small in YFe₂, and in 29 crystals whose d ln m/d ln V was 1 or more, another meta-GGA found no magnetic order in half, and typically differed by a factor of two in the rest."}, "notes": ["The remaining notes are on the crystal's structure and ground state.", "Without a U, r²SCAN can turn an insulating oxide or halide with moments into a metal.", "r²SCAN can give a metal moments that are too large, or that the real one lacks, and can choose the wrong order."], "structure": {"cell": {"a": 7.048, "b": 10.047, "c": 3.395}, "sites": [["Y", "2a", 0, 0, 0], ["Pd", "2b", 0.5, 0, 0], ["Pd", "4f", 0.25, 0.25, 0.5], ["O", "4j", 0, 0.1537, 0.5], ["O", "8p", 0.2092, 0.3702, 0]], "relaxed_in": "r²SCAN", "starting_structure": "a calculated one from the Alexandria database"}, "values": {"log_moment_slope_with_log_volume": -0.37, "hydrostatic_bulk_modulus_GPa": 194}, "ground_state": {"method": "r²SCAN", "program": "dft", "energy_above_hull_meV_per_atom": 42, "magnetic_order": "antiferromagnetic"}, "notes_on_the_results": {"notes": ["With 2% less and more volume (steps of 0.02 in ln V), and the shape and atoms relaxed, in the same magnetic order, the pressure changes by +4.06 and −3.69 GPa, which is a bulk modulus of 194 GPa. Each 1% of volume changes a by 0.28%, b by 0.28% and c by 0.44%.", "The integral of the spin density's size, which is 0.08 μB per atom, changes by +0.69% when squeezed and by −0.77% when stretched, so d ln m/d ln V is −0.37."]}, "run_times": {"this_property": ["r²SCAN relaxation in a fixed cell, 6 runs (20 atoms, 384 k-points, spin-polarised): from 37 s (2 steps) to 60 s (3 steps) on 16 vCPUs (AMD EPYC), summing to 4.8 min."]}}